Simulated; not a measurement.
{"fragment": "CH3NC", "formula": "C2H3N", "face": "Ni(111)", "about": "Part of a network of reactions for the thermal atomic layer deposition of Ni on itself. The slab was cut from the crystal at rev-vdW-DF2's lattice (a = 3.497 Å), and is 6.1 Å thick, with its lowest 50% of atoms held. It's a magnet in rev-vdW-DF2, with up to 0.7 μB on an atom, and the learned potentials that proposed its structures take no spin. In rev-vdW-DF2's tests of this slab with Cl, CO and an adatom, a finer k-mesh than the energies' moved an energy of adsorption by up to 0.01 eV (0.8%), a wider cell (where the site was the same) by 0.007 eV (0.4%), and more held layers by 0.01 eV (0.6%), where the percentages are of those energies' mean size. r²SCAN+rVV10 makes the clean slab a stronger magnet than rev-vdW-DF2 does (0.81 μB an atom against 0.65), and can stand apart on it: counted from CH₄ and H₂, it puts a C atom 0.48 eV higher, against at most 0.13 on the pure metals without spin.", "method": "Plane-wave PAW DFT. rev-vdW-DF2 made the structures and vibrations, from starts that learned potentials proposed, and r²SCAN+rVV10, optB88-vdW and RPBE are single points on those structures. optB88-vdW is close kin to rev-vdW-DF2, so their agreement shows little, and RPBE has no dispersion, so it binds large fragments too weakly. A star marks what is adsorbed. Each fragment is alone in its cell on a clean face, where a film that grows is crowded and rough. Energies are electronic, with no zero-point energy unless they say so. The slab is Ni64, with its lowest 32 atoms held, in a cell of 0.85 nm² by 22.5 Å, with a dipole correction. Its k-mesh is 2×2 shifted for structures and 3×3 shifted for energies, which are extrapolated from a Gaussian smearing of 0.2 eV. Each energy had a search for lower electronic states. rev-vdW-DF2's also tested for a magnet, and the other methods have spin only where it found one. Free molecules and solids were relaxed in rev-vdW-DF2 too, in cells and meshes of their own, and each method has one cutoff for them and the slab. Atoms count as bonded within 1.22 times the sum of their covalent radii plus 0.1 Å, and hollows of different stacking aren't told apart. Wavenumbers are with the slab held still, so by the reduced mass the stretch of a bond to one of its atoms is too low, by up to about half where that atom is much the lighter.", "search": "The learned potential PET-MAD relaxed 112 starts, which were made by docking it at random sites. It then tried 64 changes to the lowest. Another learned potential relaxed 144 more starts. DFT relaxed 5 of the proposed structures.", "known_errors": ["Against 9 binding energies of H, O and small molecules on Ru, Rh and Ir, derived from measurements, the mean absolute error was 0.33 eV (29% of the mean size) in rev-vdW-DF2, 0.49 (43%) in r²SCAN+rVV10, 0.33 (29%) in optB88-vdW and 0.29 (25%) in RPBE. In rev-vdW-DF2, all of them were too strong. RPBE's error is mostly that of NH₃ and two alkanes, which it binds too weakly or not at all. In rev-vdW-DF2, 7 differences between them of over 0.2 eV (0.61 on average) were 25% off, and 100% had the right sign. So rev-vdW-DF2 missed our pass mark (0.2 eV and 25%, with differences under 50% off and 85% right in sign). Trends between faces are barely tested. No measured case had a halogen, a precursor or a large ligand, or was on Mo or a compound.", "A random 75 early fragments were searched again, about three times as hard and from another seed. In rev-vdW-DF2 that found a state over 0.1 eV lower (3% of a mean formation energy) in 6 of them, by at most 0.8 eV. The larger ones among them had had about 50 to 65 starts on PET-MAD, where later ones have 112."], "formation_energy_eV": {"reaction": "2 CH4(g) + NH3(g) → CH3NC* + 4 H2(g)", "rev-vdW-DF2": 2.19, "r²SCAN+rVV10": 2.66, "optB88-vdW": 2.14, "RPBE": 3.04, "range": "0.90 eV, 36% of their mean size (0.52 eV without RPBE)", "signs": "agree"}, "in_rev-vdW-DF2": {"bonded": "C to 3 Ni", "bonds_to_the_slab_Å": {"C1–Ni(s)": [1.91, 1.96, 1.96]}, "own_bonds_Å": {"C1–N2": 1.23, "N2–C3": 1.43, "C3–H4": 1.1, "C3–H5": 1.1, "C3–H6": 1.1}, "bader_charge_e": -0.26, "bader_charges_e": {"C1": 0.45, "N2": -1.23, "C3": 0.4, "H4": 0.04, "H5": 0.04, "H6": 0.04}, "work_function_eV": {"clean": 5.33, "with_it": 4.61}, "d_band_centre_of_the_bonded_atoms_when_clean_eV": -1.46, "moment_of_the_cell_μB": {"clean": 41.45, "with_it": 40.31}, "largest_move_of_a_slab_atom_Å": 0.09, "wavenumbers_cm-1": "39 70 80 119 185 250 291 396 961 1077 1088 1381 1416 1435 1792 2908 2987 3001", "structure_Å": "C1 0.00 0.00 1.37; N2 0.07 0.03 2.59; C3 0.92 0.58 3.61; H4 0.34 1.29 4.22; H5 1.78 1.10 3.15; H6 1.28 -0.22 4.27; Ni(s) -1.22 -0.71 0.09; Ni(s) 1.26 -0.72 0.05; Ni(s) 0.01 1.45 0.05"}, "run_times": ["a search for a fragment's poses with the learned potential PET-MAD (70 atoms): 488 s on 16 vCPUs (Intel Xeon).", "relaxations with a learned potential, and not DFT (70 atoms): 18 s on one shared H100.", "rev-vdW-DF2 relaxation of a slab, 6 runs (64 to 70 atoms): 78 to 470 s each on 16 vCPUs (AMD EPYC, Intel Xeon).", "rev-vdW-DF2 single point on a slab, with a search for lower electronic states, 3 runs (64 to 70 atoms): 140 to 168 s each on 16 vCPUs (AMD EPYC, Intel Xeon).", "r²SCAN+rVV10 single point on a slab, with a search for lower electronic states, 2 runs (64 to 70 atoms): 550 to 786 s each on 16 vCPUs (Intel Xeon).", "optB88-vdW single point on a slab, with a search for lower electronic states, 2 runs (64 to 70 atoms): 158 to 160 s each on 16 vCPUs (AMD EPYC).", "RPBE single point on a slab, with a search for lower electronic states, 2 runs (64 to 70 atoms): 210 to 316 s each on 16 vCPUs (Intel Xeon).", "rev-vdW-DF2 force constants of an adsorbate by finite differences in the DFT code (70 atoms): 988 s on 16 vCPUs (AMD EPYC)."]}